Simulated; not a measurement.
{"formula": "Au4ZnGa", "space_group": "Cmc2_1", "property": "optical response and colour of a metal", "method": {"name": "r²SCAN", "program": "dft", "known_error": "In our tests on 21 metals, its reflectance near 633 nm missed the measured one by 4 percentage points in the median, but by 19 to 28 in copper, TiN and AuAl₂, and in an earlier test by 38 in VN."}, "notes": ["The spectrum is that of independent particles, without local fields or spin–orbit coupling. The free electrons' damping isn't calculated, but taken as 0.1 eV. The transitions between bands are smeared by 0.1 eV, and their lifetimes, which would smooth peaks and dips, are left out.", "A reflectance is a flat surface's at normal incidence, and the colour is that of its mirror reflection in daylight. They and ε are means over polarisations. The film is free-standing and has that mean ε, and the sunlight is AM1.5G. The sphere is far smaller than the wavelength, and a value for a range is a mean over photon energy.", "r²SCAN puts the filled d bands of Au too high, so any transitions from them begin too low, in a true metal by some tenths of an eV.", "The lowest plasmon is taken as the first energy at which ε₁ rises through zero with an ε₂ under 2, or under 5 if that zero is sharp."], "values": {"unscreened_plasma_energy_of_free_electrons_eV": 5.55, "least_unscreened_plasma_energy_over_polarisations_eV": 5.2, "polarisation_of_plasmon_and_onset": "along c", "lowest_plasmon_eV": null, "interband_onset_eV": null, "reflectance_percent": {"450 nm": 69, "550 nm": 73, "633 nm": 75, "650 nm": 75}, "permittivity_at_633_nm": {"ε1": -20, "ε2": 20}, "interband_ε2": {"0.5 eV": 97, "0.75 eV": 73, "1 eV": 64, "1.25 eV": 49, "1.5 eV": 36, "2 eV": 19, "3 eV": 8.2, "5 eV": 4.4}, "plasmonic_quality_−ε1/ε2_at_633_nm": 0.96, "colour_CIELAB": {"L*": 88, "a*": 0, "b*": 4, "C*": 4}, "sunlight_absorbed_by_an_opaque_piece_percent": 25, "daylight_through_a_10_nm_film_percent": 22, "width_of_hyperbolic_range_eV": 0.0, "absorption_of_a_small_sphere_in_water_um2_per_um3": {"400 to 700 nm": 15, "700 to 1350 nm": 2.6}, "mean_interband_ε2_from_800_to_2500_nm": 62}, "structure": {"cell": {"a": 3.232, "b": 18.26, "c": 7.089}, "sites": [["Au", "4a", 0, 0.0418, 0], ["Au", "4a", 0, 0.3065, 0.0961], ["Au", "4a", 0, 0.323, 0.4938], ["Au", "4a", 0, 0.4241, 0.8293], ["Zn", "4a", 0, 0.1911, 0.3003], ["Ga", "4a", 0, 0.438, 0.2073]], "relaxed_in": "r²SCAN", "starting_structure": "a calculated one from the Alexandria database"}, "ground_state": {"method": "r²SCAN", "program": "dft", "energy_above_hull_meV_per_atom": 34, "magnetic_order": "none"}, "notes_on_the_results": {"notes": ["The free electrons' plasma energy is 5.55 eV (5.5 along a, 5.2 along b and 5.9 along c). The plasmon is given for light polarised along c, where the crystal conducts best. That polarisation's ε₁ first rises through zero at 9.91 eV, but with an ε₂ of 2.4 that is too damped to count as a plasmon. With such a loss a zero counts only if its width is under a fifth of its energy, and this one's width is more than that energy. That polarisation has no plasmon up to 22 eV.", "For light polarised along c, the ε₂ of the transitions between bands is already over 1 at 0.3 eV, the lowest energy that is looked at, so no onset is given.", "At 633 nm, depending on the polarisation, it reflects 70% along a, 76% along b and 79% along c, a contrast of 9 points.", "The absorption of a small sphere of it in water has no strong, clear peak between 0.5 and 5 eV, but rises to 93 μm² per μm³ by 5 eV. The sphere's plasmon needs ε₁ near −3.5 and a small ε₂.", "From 5.53 eV to 6.26 eV, ε₁ is negative for one polarisation and positive for another, and that is the widest of several such stretches. But to count as hyperbolic it has to be larger in size than ε₂ in both, and no such range is 0.05 eV wide. Within that stretch it comes nearest at 5.80 eV, where ε is 0.19 + 4.2i along a, −0.98 + 4.6i along b and −0.78 + 4.7i along c."]}, "run_times": {"this_property": ["r²SCAN single point with independent-particle optics (12 atoms, 270 k-points, 165 bands, k·p interpolation between the k-points): 4.2 min on 4 vCPUs (Intel Xeon)."]}}